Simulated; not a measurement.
{"formula": "KGeH3", "space_group": "P2_1/m", "property": "point defect", "of": {"defect": "Sr on K's site"}, "method": {"name": "r²SCAN supercell at one k-point, searched from several starting structures in PBEsol, corrected for its size, and set against HSE06's band edges", "program": "VASP 6.6.1, with our DFT code for the band edges and the permittivity, and pydefect 0.10.1 for the correction"}, "notes": ["Charges from +1 to −1 were calculated, in a supercell of 60 atoms whose images lie 10.7 Å apart. There, at one mean-value k-point, away from Γ, VASP relaxed ten defect structures with PBEsol, and then, with r²SCAN, the best at each charge that the defect held. A relaxation stops, often at its first step in the second functional, once it is predicted to gain under 4 meV more in the first or 8 meV in the second, and that gain is counted. One that runs out of steps may have up to 50 meV left. The size correction (after Kumagai and Oba) uses a static permittivity of 5.8 to 7.5 by axis.", "Only the nearest neighbours are listed, so longer bonds may be left out.", "The remaining notes are on the crystal's structure and ground state.", "The gap in r²SCAN is typically 20 to 30% too narrow, by our tests."], "caution": "Some of these results are doubtful; see the notes after them.", "values": {"stable_charges": null, "transition_levels": null, "formation_energy_with_fermi_level_at_valence_band_top_eV": null, "formation_energy_with_fermi_level_in_mid_gap_eV": null}, "structure": {"cell": {"a": 4.789, "b": 5.369, "c": 6.956, "beta": 110.13}, "sites": [["K", "2e", 0.1412, 0.25, 0.2529], ["Ge", "2e", 0.3817, 0.25, 0.8195], ["H", "2e", 0.7221, 0.25, 0.8363], ["H", "4f", 0.3018, 0.0346, 0.649]], "relaxed_in": "r²SCAN", "starting_structure": "a calculated one, made by putting other elements into a structure from the Materials Project or the Crystallography Open Database and relaxing it with the learned potential PET-OMat"}, "ground_state": {"method": "r²SCAN", "program": "our DFT code", "energy_above_hull_meV_per_atom": 0, "magnetic_order": "none"}, "notes_on_the_results": {"notes": ["The band edges are HSE06's, by our DFT code, 3.1 eV apart. Aligned by the mean electrostatic potential, HSE06's valence-band top lies 0.22 eV below r²SCAN's, and its conduction-band bottom 0.28 eV above r²SCAN's, whose gap is 2.61 eV with the supercell's settings. Unless it is said below, a deep level stays put while those edges move, so its depth changes by that edge's shift.", "The defect's levels aren't settled, since at a charge of −1 the whole cell rearranged. Started from the same rearrangement, the perfect supercell gains nothing that matters in PBEsol, so the rearrangement is the defect's own, and reaches too far for this cell.", "The study goes on without counting those runs of the defect, so none of the numbers below is settled. As the Fermi level rises through the gap, the defect's charge goes from +1 to 0. (+1/0) lies 2.75 eV above the valence-band top and 0.36 eV below the conduction-band bottom. At a charge of 0 the electron has a wide orbital made of the band's own states, so that electron's energy is counted from the conduction-band bottom, and moves with it from r²SCAN to HSE06.", "At a charge of +1, it has 9 H at 2.66 to 2.71 Å, where K had 9 H at 2.84 to 2.94 Å. At a charge of 0, with one unpaired electron and 35% of the atoms' spin on one Sr and three Ge, it has 9 H at 2.64 to 2.82 Å, where K had 9 H at 2.84 to 2.94 Å.", "Formation energy, not settled: 0.64 eV with the Fermi level in mid-gap (−0.91 eV at the valence-band top and 1.84 eV at the conduction-band bottom), with chemical potentials, counted from the elements at 0 K, of −1.79 eV for Sr and −0.62 eV for K, in equilibrium with elemental Ge, solid SrH₂ from the Materials Project and solid KGeH (structure by analogy). By these energies the crystal can't form from H₂ at 1000 K and 1 bar (−0.71 eV for H), so the growth that needs the least of that gas is taken, whether or not it is the best. Where the energy is below zero, the defect would form until it had moved the Fermi level.", "At a charge of 0 the defect can capture a hole from the valence-band top, which frees 2.75 eV. Its luminescence isn't settled, since its levels aren't, so these numbers are only for information. The atoms then move, by 1.8 amu^½ Å in mass-weighted distance, and give 0.28 eV to phonons, so the emission peaks at 2.47 eV. Of that relaxation, 0.21 eV is the correction for the cell's size, mostly for the ions' polarisation beyond it. The motion and its forces are only those within the cell. They relax too little within the cell for the phonons' energy to be told from noise, but by a classical estimate the band is 0.29 eV wide at half its height at 300 K. As it came, that energy is 95 meV, for a Huang–Rhys factor of 3.0, which is only for information. The two states' parabolas cross 5.4 eV up, which is the classical barrier to capture without light. Any error in HSE06's gap passes into these energies.", "At a charge of −1 at least one starting structure didn't settle, or rearranged the whole cell, and is left out. At a charge of −1 the extra electrons spread widely from each of the search's usual starting structures that settled in PBEsol, whose conduction band lies too low. So four distorted starting structures were relaxed again at a k-point where that band lies 0.52 eV higher. The lowest structure that kept those electrons localised is the best at that charge back at the usual k-point, but its distortion reaches too far for this cell. A DX centre isn't ruled out.", "These further numbers aren't settled. Another state at a charge of −1 isn't counted, since the whole cell rearranged. If it is counted, then by r²SCAN's own states, at +1, 0 and −1, (+1/−1) lies 0.51 eV below the conduction-band bottom.", "Another form of this crystal is 3 meV per atom lower, so this one may be unstable to a distortion that this supercell can't hold."], "on_the_method": {"known_error": "Twenty donors' levels were 0.15 eV from measured ones on average, but the seven deeper than 0.1 eV were 0.4 off and the worst 1.4; formation energies were 0.5 eV off for Schottky and Frenkel pairs, nearly all in halides, and a like calculation of neutral oxygen vacancies was 0.8 eV off."}}, "run_times": {"this_property": ["Our DFT code, r²SCAN single point, 2 runs (10 atoms): 7 s (60 k-points) and 13 s (216 k-points) on 4 vCPUs (Intel Xeon).", "Our DFT code, HSE06 single point (10 atoms, 60 k-points): 35 s on 16 vCPUs (Intel Xeon).", "Our DFT code, r²SCAN single point with band energies (10 atoms, 126 k-points, bands at 4 k-points): 11 s on 4 vCPUs (Intel Xeon).", "Our DFT code, r²SCAN DFPT Γ-point phonons, permittivity and Born charges with their ground state (10 atoms, 90 k-points, further k-points of its own for the field's response): 31 s on 16 vCPUs (Intel Xeon).", "pydefect, finite-size charge corrections, 14 runs: 2 s each on 4 vCPUs (Intel Xeon), summing to 28 s.", "Its runs, timed or not, include those on the perfect crystal, and any on an element, but not those behind its hull of competing phases."]}}